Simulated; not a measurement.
{"material": "WTe₂ on MoTe₂", "family": "stacked monolayers of transition-metal dichalcogenides", "design": {"first": "MoTe2", "second": "WTe2"}, "what": "The band offsets of one monolayer on another. The barrier for an electron is the second sheet's conduction edge less the first's, and for a hole the first's valence edge less the second's. Where a sheet's two faces are of different elements, the one named last faces the other sheet. A polar sheet's free structure may be given either way up. No sheet's stability was tested. Structures are Cartesian, in Å.", "method": "Each free sheet is relaxed in r²SCAN+rVV10 within its structure type, after a rough relaxation in PBEsol. Its band edges against the vacuum are HSE06's, with r²SCAN's shift by spin–orbit coupling. A slightly strained common cell, relaxed in r²SCAN+rVV10, adds the dipole that joining makes. It stands for a twisted or incommensurate stack, on which the spacing and binding depend. The sheets' mixing of states and screening of each other are left out, as are excitons, and an alloy is one ordered cell. All is in VASP, without spin polarisation.", "check_against_measurements": {"summary": "Five measured barriers for electrons, all between dichalcogenides of Mo, W or Pt, were missed by 0.07 eV on average, and the difference between two that share a sheet by 0.13 eV, against 0.29 for predicting no change. Three are differences of excitons' energies that neglect their binding, so are probably too small (Baranowski 2017, Catanzaro 2023, Zhao 2024), one is converted from a valence offset (Li 2021, with Goryca 2019's gaps), and the only one from tunnelling spectra was missed by 0.26 eV (Zhang 2025). No polar sheet, no sheet of Zr, Hf or Pd, and no gap or binding energy was checked.", "properties": {"barrier for electrons": {"bar": "missed, with only five measured junctions and four independent changes, where it asks for six of each (their error in a change was 0.13 eV, against 0.29 for predicting none)", "least_change_taken_as_resolved": "0.3 eV"}}, "failed": {"barrier for holes": "an error in a change of 1.12 eV, against a bar of 0.35 and 1.07 for predicting no change, mostly through three doubtful measurements among nine"}}, "warnings": ["This is the prismatic form of WTe₂. The monolayer that is grown has the distorted 1T′ structure instead, with a far smaller gap (Tang et al., arXiv:1703.03151)."], "caution": "Some of these results are doubtful; see the notes after them.", "first": {"name": "MoTe2", "formula": "MoTe2", "structure_type": "trigonal prisms, like MoS₂", "edges_against_the_facing_vacuum_eV": {"r2SCAN": {"valence": -5.036, "conduction": -3.867}, "HSE06": {"valence": -5.216, "conduction": -3.713}, "HSE06_with_spin_orbit_shift": {"valence": -5.084, "conduction": -3.716}}, "edges_in_this_cell's_zone": ["K", "K"], "gap_eV": 1.367, "least_direct_gap_eV": 1.367, "vacuum_rise_from_far_to_facing_side_eV": 0.0, "before_relaxing": {"symbols": ["Te", "Mo", "Te"], "cell": [[3.5894, 0.0, 0.0], [-1.7947, 3.108512, 0.0], [0.0, 0.0, 17.58497]], "positions": [[0.0, 2.072341, 7.0], [0.0, 0.0, 8.792485], [0.0, 2.072341, 10.58497]]}, "relaxed": {"symbols": ["Te", "Mo", "Te"], "cell": [[3.542262, 0.0, 0.0], [-1.771131, 3.067689, 0.0], [0.0, 0.0, 17.591053]], "positions": [[-0.0, 2.045126, 7.0], [-0.0, 0.0, 8.795526], [-0.0, 2.045126, 10.591053]]}}, "second": {"name": "WTe2", "formula": "WTe2", "structure_type": "trigonal prisms, like MoS₂", "edges_against_the_facing_vacuum_eV": {"r2SCAN": {"valence": -4.834, "conduction": -3.668}, "HSE06": {"valence": -4.999, "conduction": -3.532}, "HSE06_with_spin_orbit_shift": {"valence": -4.718, "conduction": -3.578}}, "edges_in_this_cell's_zone": ["K", "K"], "gap_eV": 1.139, "least_direct_gap_eV": 1.139, "vacuum_rise_from_far_to_facing_side_eV": -0.0, "before_relaxing": {"symbols": ["Te", "W", "Te"], "cell": [[3.6025, 0.0, 0.0], [-1.80125, 3.119857, 0.0], [0.0, 0.0, 17.598054]], "positions": [[-0.0, 2.079904, 7.0], [0.0, 0.0, 8.799027], [-0.0, 2.079904, 10.598054]]}, "relaxed": {"symbols": ["Te", "W", "Te"], "cell": [[3.541878, 0.0, 0.0], [-1.770939, 3.067357, 0.0], [0.0, 0.0, 17.598324]], "positions": [[-0.0, 2.044904, 7.0], [-0.0, 0.0, 8.799162], [-0.0, 2.044904, 10.598324]]}}, "alignment": "type II, with electrons in MoTe₂ and holes in WTe₂, 1.05 eV apart", "barriers_from_first_into_second_eV": {"electron": 0.09, "hole": -0.318}, "stack": {"principal_strains": [[-0.0001, -0.0001], [0.0001, 0.0001]], "spacing_A": 3.897, "rigid_binding_meV_per_A2": 17.11, "rise_of_second_sheet_by_the_dipole_eV": -0.048, "before_relaxing": {"symbols": ["Te", "Mo", "Te", "Te", "Mo", "Te", "Te", "Mo", "Te", "Te", "Mo", "Te", "Te", "Mo", "Te", "Te", "Mo", "Te", "Te", "Mo", "Te", "Te", "W", "Te", "Te", "W", "Te", "Te", "W", "Te", "Te", "W", "Te", "Te", "W", "Te", "Te", "W", "Te", "Te", "W", "Te"], "cell": [[9.371437, 0.0, 0.0], [-4.685719, 8.115903, 0.0], [0.0, 0.0, 24.771377]], "positions": [[4.01633, 0.772943, 7.0], [6.024495, 1.159415, 8.795526], [4.01633, 0.772943, 10.591053], [3.346941, 4.251187, 7.0], [5.355106, 4.637659, 8.795526], [3.346941, 4.251187, 10.591053], [0.669388, 1.932358, 7.0], [2.677553, 2.318829, 8.795526], [0.669388, 1.932358, 10.591053], [2.677553, 7.729431, 7.0], [0.0, 0.0, 8.795526], [2.677553, 7.729431, 10.591053], [-0.0, 5.410602, 7.0], [2.008165, 5.797073, 8.795526], [-0.0, 5.410602, 10.591053], [6.693883, 3.091772, 7.0], [-0.669389, 3.478244, 8.795526], [6.693883, 3.091772, 10.591053], [-3.346942, 6.570017, 7.0], [-1.338777, 6.956488, 8.795526], [-3.346942, 6.570017, 10.591053], [2.318164, 5.194131, 17.771377], [1.648776, 7.126488, 15.972215], [2.318164, 5.194131, 14.173053], [4.995718, 2.875302, 17.771377], [4.32633, 4.807659, 15.972215], [4.995718, 2.875302, 14.173053], [7.673271, 0.556472, 17.771377], [7.003883, 2.488829, 15.972215], [7.673271, 0.556472, 14.173053], [-1.028777, 4.034716, 17.771377], [-1.698165, 5.967073, 15.972215], [-1.028777, 4.034716, 14.173053], [1.648776, 1.715887, 17.771377], [0.979388, 3.648244, 15.972215], [1.648776, 1.715887, 14.173053], [-0.359389, 7.51296, 17.771377], [3.656942, 1.329415, 15.972215], [-0.359389, 7.51296, 14.173053], [5.665106, 6.353546, 17.771377], [0.31, 0.17, 15.972215], [5.665106, 6.353546, 14.173053]]}, "relaxed": {"symbols": ["Te", "Mo", "Te", "Te", "Mo", "Te", "Te", "Mo", "Te", "Te", "Mo", "Te", "Te", "Mo", "Te", "Te", "Mo", "Te", "Te", "Mo", "Te", "Te", "W", "Te", "Te", "W", "Te", "Te", "W", "Te", "Te", "W", "Te", "Te", "W", "Te", "Te", "W", "Te", "Te", "W", "Te"], "cell": [[9.371437, 0.0, 0.0], [-4.685719, 8.115903, 0.0], [0.0, 0.0, 25.090283]], "positions": [[4.016528, 0.773337, 7.00033], [6.024204, 1.159332, 8.796706], [4.015193, 0.775682, 10.594745], [3.347273, 4.250769, 7.000311], [5.355875, 4.636941, 8.795918], [3.348239, 4.249921, 10.594223], [0.6693, 1.932376, 7.000149], [2.677062, 2.319183, 8.796037], [0.665374, 1.93418, 10.591098], [2.67745, 7.729387, 7.000161], [-0.000777, 4.4e-05, 8.795138], [2.675575, 7.724751, 10.591129], [-2e-06, 5.410686, 7.000463], [2.008271, 5.795759, 8.795343], [0.001227, 5.411032, 10.595473], [6.693442, 3.091713, 7.000358], [-0.670083, 3.47894, 8.795485], [6.695493, 3.091305, 10.595734], [-3.346865, 6.570004, 7.0], [-1.337377, 6.957455, 8.795392], [-3.343968, 6.571343, 10.585979], [2.318058, 5.194103, 18.089731], [1.649018, 7.127226, 16.290711], [2.316336, 5.19659, 14.487953], [4.995754, 2.875252, 18.089571], [4.324483, 4.807105, 16.291056], [4.994922, 2.874612, 14.487063], [7.673308, 0.556471, 18.089895], [7.003603, 2.489162, 16.29082], [7.673727, 0.560972, 14.49153], [-1.028617, 4.034952, 18.089356], [-1.69809, 5.965894, 16.29081], [-1.029337, 4.033203, 14.487146], [1.648734, 1.71608, 18.089698], [0.979694, 3.648641, 16.288899], [1.653553, 1.714943, 14.491297], [-0.359392, 7.512579, 18.089788], [3.658228, 1.329154, 16.290977], [-0.359017, 7.511305, 14.488722], [5.66515, 6.353318, 18.090283], [0.31025, 0.170768, 16.291945], [5.662549, 6.351594, 14.496393]]}}, "notes_on_the_results": {"warnings": ["One barrier is too near zero for this method to settle the type of alignment."]}, "run_times": ["r²SCAN+rVV10 relaxation of a free sheet in VASP, on 9×9 k-points, 2 runs (3 atoms): 271 to 290 s each on 16 vCPUs (Intel Xeon).", "r²SCAN and HSE06 bands of a free sheet in VASP, on 18×18 k-points, 2 runs (3 atoms): 262 to 364 s each on 16 vCPUs (AMD EPYC, Intel Xeon).", "r²SCAN bands of a free sheet with spin–orbit coupling in VASP, on 36×36 k-points, 2 runs (3 atoms): 440 to 452 s each on 16 vCPUs (AMD EPYC, Intel Xeon).", "r²SCAN+rVV10 search for the stack's spacing in VASP, on 3×3 k-points (42 atoms): 1,476 s on 16 vCPUs (AMD EPYC).", "r²SCAN+rVV10 relaxation of the stack in VASP, on 3×3 k-points (42 atoms): 1,184 s on 16 vCPUs (Intel Xeon).", "r²SCAN+rVV10 energy and dipole of the stack in VASP, on 3×3 k-points (42 atoms): 642 s on 16 vCPUs (AMD EPYC).", "r²SCAN+rVV10 energy and dipole of the stack's lower sheet in VASP, on 3×3 k-points (21 atoms): 458 s on 16 vCPUs (AMD EPYC).", "r²SCAN+rVV10 energy and dipole of the stack's upper sheet in VASP, on 3×3 k-points (21 atoms): 509 s on 16 vCPUs (AMD EPYC)."]}